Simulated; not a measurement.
{"formula": "Cu2ZnGeS4", "space_group": "I-4", "property": "a calculation that gave no result", "of": "the paramagnet's gap, local moments and mass enhancement, from its d electrons' repulsion", "method": {"name": "DFT+DMFT, starting from the crystal as relaxed in r²SCAN", "program": "Quantum ESPRESSO 7.5", "settings": {"double_counting": "fixed", "bands": "pbesol", "kelvin": 600, "anion_u": true}, "in_general": "Dynamical mean-field theory solves open d shells' density–density repulsion by quantum Monte Carlo, without magnetic order, spin–orbit coupling or correlations between atoms. It starts from DFT, with a fixed U lowering anions' p levels. U is from linear response (±0.5 eV), and J 70% of the atom's. Gaps are mostly within 1 eV of measurement (Fe₂O₃'s is nearly doubled), γ within about threefold. Some Mott insulators stay metallic. This calculation starts from PBEsol's bands. In our tests its gaps on r²SCAN's and PBEsol's bands differed by up to about 0.8 eV, either way. On r²SCAN's its γ was lower in 9 of 10 metals, typically by 15%, and so further below measurement in 8. On r²SCAN's bands over a third of the high-spin oxides of Mn, Fe and Co didn't settle, and so got no values. On PBEsol's, the fluoride MnF₂'s gap is 2 to 4 eV too narrow. Quantum ESPRESSO gives the bands and U. TRIQS gives the orbitals and lattice sums, and w2dynamics the Monte Carlo, which TRIQS repeats. Our own scripts run the loop, fit the self-energy, and derive gaps, masses and γ."}, "notes": ["Its times may leave out other runs that it had begun."], "structure": {"cell": {"a": 5.308, "c": 10.526}, "sites": [["Cu", "2a", 0, 0, 0], ["Cu", "2c", 0, 0.5, 0.25], ["Zn", "2b", 0, 0, 0.5], ["Ge", "2d", 0, 0.5, 0.75], ["S", "8g", 0.2423, 0.2501, 0.8729]], "relaxed_in": "r²SCAN", "starting_structure": "a calculated one from the Materials Cloud three-dimensional crystals database, as copied in the data set Massive Atomic Diversity"}, "notes_on_the_results": {"notes": ["In PBEsol without spin, the d shells of Cu1 and Cu2 have under 0.25 states in the nearest 1.5 eV of the filled bands or of the empty ones. That is this method's cut-off, so it finds no open shell to correlate."]}, "run_times": {"this_calculation": ["Quantum ESPRESSO, PBEsol ground state with its orbital projections (8 atoms): 23 s on 16 vCPUs (AMD EPYC)."]}}